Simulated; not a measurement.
{"formula": "La2MgMoO6", "space_group": "P-1", "property": "effective masses", "method": {"name": "r²SCAN+U without spin–orbit coupling or phonons, as the bare bands' conductivity masses, averaged over each edge's carriers at 300 K", "program": "The DFT code and BoltzTraP2 26.3.1"}, "notes": ["A carrier's mass is the harmonic mean over directions.", "The distance to the next band is the least at one k-point, among the states within 0.1 eV of the edge.", "The moments are held in their order, which a real crystal may have lost at 300 K. Another order, even of nearly the same energy, can halve or double a heavy mass.", "Values are capped at 50 mₑ. A heavier mass is only rough, and the interpolation's noise can make it far too light.", "These masses can depend strongly on the U, and with the same U two codes differed by a quarter in one of our tests. Real carriers in such a crystal may hop as small polarons, which are left out.", "The remaining notes are on the crystal's structure and ground state.", "The gap in r²SCAN+U may be too narrow, but a U on Mo or W can also open a gap in a crystal that is really a metal.", "r²SCAN+U can choose the wrong magnetic order, or give one to a crystal that really has none.", "With a U, an order of the d orbitals can distort a crystal far more than it really does."], "caution": "Some of these results are doubtful; see the notes after them.", "structure": {"cell": {"a": 5.598, "b": 5.604, "c": 5.607, "alpha": 119.79, "beta": 118.8, "gamma": 90.17}, "sites": [["La", "2i", 0.2357, 0.7377, 0.4898], ["Mg", "1a", 0, 0, 0], ["Mo", "1e", 0.5, 0.5, 0], ["O", "2i", 0.1912, 0.3008, 0.9862], ["O", "2i", 0.1987, 0.3063, 0.4966], ["O", "2i", 0.3488, 0.8392, 0.0887]], "relaxed_in": "r²SCAN+U (U = 2.7 eV on Mo)", "starting_structure": "a calculated one from the Materials Project"}, "values": {"electron_mass_mₑ": 3.1, "electron_masses_by_direction_mₑ": {"at 2° from a": 1.7, "along b": 2.8, "normal to the ab plane": "over 50"}, "electron_density_of_states_mass_mₑ": 4.0, "effective_density_of_conduction_states_at_300_K_per_cm3": 2e+20, "distance_to_the_next_conduction_band_of_its_spin_eV": 0.93, "hole_mass_mₑ": 15, "hole_masses_by_direction_mₑ": {"at 17° from b": 9.7, "at 12° from the normal to the ab plane": 15, "at 14° from a": 30}, "hole_density_of_states_mass_mₑ": 14, "effective_density_of_valence_states_at_300_K_per_cm3": 1.3e+21, "distance_to_the_next_valence_band_of_its_spin_eV": 0.0}, "ground_state": {"method": "r²SCAN+U", "program": "dft", "energy_above_hull_meV_per_atom": 0, "magnetic_order": "antiferromagnetic"}, "notes_on_the_results": {"notes": ["Electrons: 1.70 mₑ at 2° from a, 2.80 along b and 120 normal to the ab plane, with a harmonic mean of 3.14. Their density-of-states mass, with all bands and valleys, is 3.97 mₑ. At the edge's own wavevector, the next band of its spin lies 0.96 eV higher. Among the states within 0.1 eV of the edge, that vertical distance falls to about 0.93 eV.", "The magnetic cell is twice as large as the crystal's primitive cell. That folds the bands, so the next band can be the same one, brought from another wavevector.", "The remaining notes are on the crystal's structure and ground state.", "The crystal's relaxation began in space group R-3 with 10 atoms in the primitive cell, and didn't keep that symmetry.", "Learned potentials relaxed some other structures of this formula and put them higher, and DFT didn't calculate them, so one may still be lower."], "on_the_method": {"known_error": "We have no test on magnets or on bands as narrow as its electrons' and holes', whose masses depend strongly on the functional and the U, and whose real carriers often hop as small polarons."}}, "run_times": {"this_property": ["r²SCAN+U single point with band energies, 5 runs (20 atoms, 196 k-points, spin-polarised): from 43 s (bands at 262 k-points) to 76 s (bands at 320 k-points) on 16 vCPUs, summing to 4.9 min.", "BoltzTraP2, band interpolation and Boltzmann transport (20 atoms, 6 bands, 627 irreducible k-points): 6 s on 4 vCPUs (AMD EPYC).", "Together these used 79 vCPU-minutes."]}}